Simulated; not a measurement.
{"formula": "ReI3", "space_group": "P2_1/m", "property": "point defect", "of": {"defect": "O on I's site", "site": ["I", "2e", 0.4613, 0.25, 0.5634]}, "method": {"name": "r²SCAN+rVV10 supercell at one k-point, searched from several starting structures in PBEsol, corrected for its size, and set against HSE06's band edges", "program": "VASP 6.6.1, with our DFT code for the band edges and the permittivity, our DFT code for the search for higher spins, and pydefect 0.10.1 for the correction", "known_error": "Twenty-four acceptors' levels were 0.26 eV from measured ones on average, and mostly too deep; formation energies were 0.5 eV off for Schottky and Frenkel pairs, nearly all in halides, and a like calculation of neutral oxygen vacancies was 0.8 eV off."}, "caution": "Some of these results are doubtful; see the notes after them.", "structure": {"cell": {"a": 8.826, "b": 11.366, "c": 9.31, "beta": 109.68}, "sites": [["Re", "2e", 0.1743, 0.25, 0.364], ["Re", "4f", 0.1697, 0.1411, 0.1385], ["I", "2e", 0.1546, 0.25, 0.8694], ["I", "2e", 0.4613, 0.25, 0.5634], ["I", "2e", 0.8909, 0.25, 0.3932], ["I", "4f", 0.1535, 0.5907, 0.9832], ["I", "4f", 0.1719, 0.0082, 0.3868], ["I", "4f", 0.4758, 0.0899, 0.1947]], "relaxed_in": "r²SCAN+rVV10", "starting_structure": "a calculated one from the Materials Project"}, "values": {"host_band_gap_eV": 1.33, "stable_charges": null, "transition_levels": [{"charges": "+1/0", "above_valence_band_eV": null, "below_conduction_band_eV": null}, {"charges": "0/-1", "above_valence_band_eV": 0.96, "below_conduction_band_eV": 0.37}], "formation_energy_with_fermi_level_at_valence_band_top_eV": {"+1": null, "0": 1.37, "-1": 2.33}, "formation_energy_with_fermi_level_in_mid_gap_eV": 1.37, "growth_for_these_energies": {"chemical_potentials_from_elements_at_0_K_eV": {"O": -2.54, "I": -0.1}, "in_equilibrium_with": ["elemental Re", "solid ReO₂ from the Materials Project"]}, "unpaired_electrons": {"+1": null, "0": 1, "-1": 0}, "capture_of_a_carrier": {"charge_before": -1, "captures": "hole", "zero_phonon_line_eV": 0.96, "relaxation_energy_eV": 0.11, "mean_phonon_energy_meV": 47, "huang_rhys_factor": null, "classical_barrier_to_nonradiative_capture_eV": null, "emission_peak_if_radiative_eV": 0.85, "emission_width_at_300_K_eV": 0.2}}, "ground_state": {"method": "r²SCAN+rVV10", "program": "our DFT code", "energy_above_hull_meV_per_atom": 0, "magnetic_order": "none"}, "notes_on_the_results": {"notes": ["Charges from +1 to −1 were calculated, in a supercell of 48 atoms whose images lie 10.5 Å apart. There, at one mean-value k-point, away from Γ, VASP relaxed ten defect structures with PBEsol, and then, with r²SCAN+rVV10, the best at each charge that the defect held. A relaxation stops, often at its first step in the second functional, once it is predicted to gain under 4 meV more in the first or 8 meV in the second, and that gain is counted. One that runs out of steps may have up to 50 meV left. The size correction (after Kumagai and Oba) uses a static permittivity of 6.1 to 7.9 by axis. Of three sites it is on the one that is lowest at a charge of −1, by 0.59 and 0.80 eV in PBEsol. Its other charges were started only there, and on another site its levels may differ. Of the six sites that I has, only three were calculated.", "Aligned by the mean electrostatic potential, HSE06's valence-band top lies 0.36 eV below r²SCAN+rVV10's, and its conduction-band bottom 0.03 eV above r²SCAN+rVV10's, whose gap is 0.94 eV with the supercell's settings. These values leave out spin–orbit coupling, which narrows the ground state's gap by 0.05 eV. Unless it is said below, a deep level stays put while those edges move, so its depth changes by that edge's shift.", "At a charge of −1, it has 1 Re at 1.74 Å, where I had 1 Re at 2.59 Å, and lies 0.8 Å off the site. At a charge of 0, with one unpaired electron and 52% of the atoms' spin on two Re, it has 1 Re at 1.72 Å, where I had 1 Re at 2.59 Å, and lies 0.8 Å off the site. At a charge of +1, with two unpaired electrons and 67% of the atoms' spin on two Re, it has 1 Re at 1.71 Å, where I had 1 Re at 2.59 Å, and lies 0.9 Å off the site.", "By these energies the crystal can't form from I₂ at 1000 K and 1 bar (−1.06 eV for I), so the growth that needs the least of that gas is taken, whether or not it is the best.", "Where a closed shell's last filled and first empty orbitals lay close in energy and were at least partly localised, our DFT code relaxed it in r²SCAN+rVV10 both without spin and as a triplet. For the charge of +1, where they lay 0.12 eV apart, the triplet was then relaxed in VASP too, and there it lies 0.02 eV lower than the closed shell, and so takes its place. So the spin at +1 is unsure in r²SCAN+rVV10. For the charge of −1, where they lay 0.47 eV apart, the triplet puts an electron into the conduction band, and so isn't counted as a state of the defect; its total energy is 0.53 eV higher than the closed shell's. No state with opposed spins and no net moment was sought.", "At a charge of −1 the defect can capture a hole from the valence-band top, which frees 0.96 eV. The atoms then move, by 3.1 amu^½ Å in mass-weighted distance, and give 0.11 eV to phonons, so the emission peaks at 0.85 eV. By the forces that set off that motion, the phonons' mean energy is 47 meV. That makes the band 0.17 eV wide at half its height in the cold, and 0.20 eV at 300 K. The classical barrier to capture and the Huang–Rhys factor are too sensitive to the small forces that were left on the initial structure to be given. Any error in HSE06's gap passes into these energies. Stiff modes rule the phonons' mean energy, and far softer ones the atoms' motion, so a Huang–Rhys factor made from that energy couldn't be trusted. In our tests in GaN, this method's emission peaks were 0.15 to 0.9 eV too low.", "This method gives each carrier all of its band edge's move from r²SCAN to HSE06, or none of it, though a carrier may really take a part. Carriers that several atoms near the defect share are given none, which may leave the calculated state too low at a charge of +1 and 0. So the energy at a charge of +1 turns on that, and isn't settled. That leaves the list of stable charges and the level (+1/0) unsettled.", "These numbers aren't settled, and are only for information. The charges that came out stable are +1, 0 and −1. With the Fermi level at the valence-band top, the formation energy came out at 1.10 eV at a charge of +1. Counted from the valence-band top, the runs put the level (+1/0) at 0.27 eV.", "Each charge's spin was chosen at a k-point that splits degenerate levels, and in PBEsol unless another came close there or a triplet was run as above, so a higher one may be the true one. Only the nearest neighbours are listed, so longer bonds may be left out.", "The remaining notes are on the crystal's structure and ground state.", "At its size, the gap in r²SCAN+rVV10 is typically 20 to 40% too narrow, by our tests, and can be under half the real one."]}, "run_times": {"this_property": ["Our DFT code, r²SCAN single point (24 atoms, 12 k-points): 35 s on 4 vCPUs (AMD EPYC).", "Our DFT code, r²SCAN single point (24 atoms, 48 k-points): 25 s on 16 vCPUs (AMD EPYC).", "Our DFT code, r²SCAN single point with band energies, 3 runs (24 atoms): from 20 s (24 k-points, bands at 4 k-points) to 80 s (36 k-points, bands at 71 k-points) on 16 vCPUs (AMD EPYC), summing to 2.1 min.", "Our DFT code, HSE06 single point with band energies (24 atoms, 8 k-points, bands at 3 k-points): 5.8 min on 32 vCPUs (AMD EPYC).", "Our DFT code, HSE06 single point (24 atoms, 8 k-points): 5.7 min on 32 vCPUs (AMD EPYC).", "Our DFT code, r²SCAN DFPT Γ-point phonons, permittivity and Born charges with their ground state (24 atoms, 36 k-points, further k-points of its own for the field's response): 5.8 min on 16 vCPUs (AMD EPYC).", "pydefect, finite-size charge corrections, 14 runs: 2 to 4 s each on 4 vCPUs, summing to 40 s.", "Our DFT code, r²SCAN+rVV10 relaxation of a supercell's atoms, to compare its spins, 2 runs (48 atoms, 1 k-point): 2.5 min (5 steps) and 5.8 min (4 steps) on 4 vCPUs (Intel Xeon).", "Our DFT code, r²SCAN+rVV10 relaxation of a supercell's atoms, to compare its spins, 2 runs (48 atoms, 1 k-point, spin-polarised): 3.7 min (6 steps) and 4.5 min (7 steps) on 16 vCPUs (Intel Xeon).", "Its runs, timed or not, include those on the perfect crystal, and any on an element, but not those behind its hull of competing phases."]}}